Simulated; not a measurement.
{"formula": "BaH2I", "space_group": "Fmmm", "property": "effective masses", "method": {"name": "r²SCAN+rVV10 without spin–orbit coupling or phonons, as the bare bands' conductivity masses, averaged over each edge's carriers at 300 K", "program": "The DFT code and BoltzTraP2 26.3.1", "known_error": "In our tests against HSE06 with spin–orbit coupling, r²SCAN's mean masses were 8% off for the electrons of 12 semiconductors and 13% off for the holes of nine, which were mostly too light."}, "notes": ["The layers lie in the ab plane.", "A carrier's mass is the harmonic mean over directions.", "The distance to the next band is the least at one k-point, among the states within 0.1 eV of the edge.", "Spin–orbit coupling on its heavy atoms can change the masses markedly.", "Coordinates of k are in the reciprocal axes of the conventional cell.", "The remaining notes are on the crystal's structure and ground state.", "The gap in r²SCAN+rVV10 is typically 20 to 30% too narrow, by our tests."], "structure": {"cell": {"a": 6.484, "b": 6.503, "c": 19.403}, "sites": [["Ba", "8i", 0, 0, 0.1797], ["H", "8f", 0.25, 0.25, 0.25], ["H", "8g", 0.0578, 0, 0], ["I", "8i", 0, 0, 0.3936]], "relaxed_in": "r²SCAN+rVV10", "starting_structure": "a calculated one from the Alexandria database"}, "values": {"electron_mass_mₑ": 0.63, "electron_masses_by_direction_mₑ": {"along a": 0.43, "along b": 0.43, "along c": 8.4}, "electron_mass_within_layers_mₑ": 0.43, "electron_density_of_states_mass_mₑ": 0.95, "effective_density_of_conduction_states_at_300_K_per_cm3": 2.3e+19, "conduction_bottom_at": "Γ", "distance_to_the_next_conduction_band_eV": 0.9, "hole_mass_mₑ": 1.0, "hole_masses_by_direction_mₑ": {"along c": 0.45, "along b": 3.0, "along a": 3.1}, "hole_mass_within_layers_mₑ": 3.0, "hole_density_of_states_mass_mₑ": 3.6, "effective_density_of_valence_states_at_300_K_per_cm3": 1.7e+20, "valence_top_at": "near k = (0, 0.22, 1)", "distance_to_the_next_valence_band_eV": 0.96}, "ground_state": {"method": "r²SCAN+rVV10", "program": "dft", "energy_above_hull_meV_per_atom": 31, "magnetic_order": "none"}, "notes_on_the_results": {"notes": ["The remaining notes are on the crystal's structure and ground state.", "The crystal's relaxation began in space group Cm with 8 atoms in the primitive cell, and ended within 0.03 Å of the higher symmetry of space group Fmmm."]}, "run_times": {"this_property": ["r²SCAN+rVV10 single point with band energies, 2 runs (8 atoms, 48 k-points): 8 s (bands at 35 k-points) and 12 s (bands at 70 k-points) on 4 vCPUs (Intel Xeon).", "r²SCAN+rVV10 single point with band energies, 4 runs (8 atoms, 48 k-points): from 16 s (bands at 262 k-points) to 23 s (bands at 320 k-points) on 16 vCPUs (Intel Xeon), summing to 74 s.", "BoltzTraP2, band interpolation and Boltzmann transport (8 atoms, 2 bands, 615 irreducible k-points): 26 s on 4 vCPUs (Intel Xeon).", "Together these used 23 vCPU-minutes."]}}